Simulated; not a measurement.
{"formula": "Na2MoO4", "space_group": "Fd-3m", "property": "the electronic and static permittivities, Born charges and optical vibrations at Γ", "method": {"name": "the dielectric response, starting from the crystal as relaxed in PBE+D3", "program": "our DFT code", "run_in": "PBE+D3", "as_run": ["Our DFT code calculated the response to a field and the vibrations at Γ by perturbation theory in PBE+D3, for the relaxed crystal."], "by_quantity": ["birefringence: PBE+D3, of the electrons alone, at long wavelengths; in size", "refractive index: PBE+D3, of the electrons alone, at long wavelengths"], "in_general": "Perturbation theory gives the electronic permittivity and, except in most magnets, the Born charges. Where it can't take the ground state's functional, another stands in. Harmonic vibrations give the ions' part. Against measurements, r²SCAN's electronic permittivity was typically 5% off (HSE06's 2%), at worst 31% high or 66% low, and the top frequency 3%. Across 120 crystals, r²SCAN's static permittivity was typically 4% off below 20, and 21% above. Our DFT code gives the electrons' response and force constants. A repeat uses VASP. Our own scripts take slopes where runs give only forces or Berry phases, impose symmetry and sum rules, find the modes, and apply Gonze and Lee's formulas."}, "notes": ["Our DFT code calculated the response to a field and the vibrations at Γ by perturbation theory in PBE+D3, for the relaxed crystal."], "structure": {"origin_choice": 2, "cell": {"a": 9.094}, "sites": [["Na", "16c", 0, 0, 0], ["Mo", "8b", 0.375, 0.375, 0.375], ["O", "32e", 0.2619, 0.2619, 0.2619]], "relaxed_in": "PBE+D3", "starting_structure": "a measured one from the Crystallography Open Database"}, "values": {"electronic_permittivity": 2.91, "static_permittivity": 6.2, "refractive_index": 1.707, "birefringence": 0, "lowest_optical_vibration_at_Γ_in_cm⁻¹": 119, "highest_vibration_at_Γ_without_the_longitudinal_shift_in_cm⁻¹": 887, "highest_vibration_at_Γ_with_the_longitudinal_shift_in_cm⁻¹": 893}, "notes_on_the_results": {"notes": ["Electronic permittivity ε∞, with the ions held: 2.91. Well below the gap and above the vibrations, the mean gives a refractive index of 1.707.", "Born charges in e, as means over directions: Na +1.26 (principal values +0.76, +1.51 and +1.51), Mo +3.22, O −1.44 (principal values −2.60, −0.85 and −0.85).", "Static permittivity, with the ions free and the cell held: 6.16. Of the 3.24 that the ions add to the mean, 1.48 comes from the vibration at 225 cm⁻¹ (kinetic energy 92% Na), 0.79 from that at 175 cm⁻¹ (78% Na and 17% Mo) and 0.53 from that at 818 cm⁻¹ (79% O and 21% Mo). The polar vibrations' mean frequency, weighted by what each adds and taken over inverse squares, is 232 cm⁻¹.", "Optical vibrations at Γ, without the longitudinal shift, in cm⁻¹: 119 (×3), 120 (×3), 173 (×3), 175* (×3), 201 (×2), 225* (×3), 242 (×3), 284, 301 (×2), 305* (×3), 371 (×2), 378 (×3), 801 (×3), 818* (×3), 882, 887. Those marked * are infrared-active. The lowest one's kinetic energy is 70% Mo and 30% O, and the highest one's 100% O. With the field that a long polar wave brings, the highest frequency in any direction is 893 cm⁻¹, and that vibration's kinetic energy is 80% O and 20% Mo."]}, "run_times": {"this_calculation": ["Our DFT code, PBE+D3 DFPT Γ-point phonons, permittivity and Born charges with their ground state (14 atoms, 4×4×4 k-mesh): 38 s on 4 vCPUs (AMD EPYC)."]}}